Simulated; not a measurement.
{"formula": "Cu2Au6Ga", "space_group": "P4_2/mnm", "property": "Mössbauer parameters", "of": {"nucleus": "197Au"}, "method": {"name": "r²SCAN", "program": "dft", "known_error": "Those of linear gold(I) were 11 to 38% too small, and those of square-planar gold(III) up to 1.9 mm/s off, most of all where the measured one is near zero."}, "notes": ["Spin–orbit coupling is left out, which can move the gradients at and beside Au. In our tests it moved some heavy elements' by next to nothing, and Bi's in Bi₂Se₃ by over half."], "caution": "Some of these results are doubtful; see the notes after them.", "structure": {"cell": {"a": 8.289, "c": 4.177}, "sites": [["Cu", "4f", 0.306, 0.306, 0], ["Au", "4g", 0.3647, 0.6353, 0], ["Au", "8i", 0.02, 0.6766, 0], ["Ga", "2a", 0, 0, 0]], "relaxed_in": "r²SCAN", "starting_structure": "a calculated one from the Alexandria database"}, "values": {"sites": {"Au1": {"isomer_shift_mm_per_s": null, "quadrupole_splitting_mm_per_s": -0.43, "Vzz_1e21_V_per_m2": -4.1, "asymmetry": 0.02, "Vzz_axis": "at right angles to c"}, "Au2": {"isomer_shift_mm_per_s": null, "quadrupole_splitting_mm_per_s": 0.67, "Vzz_1e21_V_per_m2": 6.28, "asymmetry": 0.1, "Vzz_axis": "at right angles to c (towards a neighbouring Au)"}}}, "ground_state": {"method": "r²SCAN", "program": "dft", "energy_above_hull_meV_per_atom": 13, "magnetic_order": "none"}, "notes_on_the_results": {"notes": ["The parameters are for atoms at rest. Velocities are for the γ ray of 77.3 keV. The splitting has the sign of eQVzz, for the ground level's tabulated quadrupole moment Q of +547 mb (Stone, IAEA, INDC(NDS)-0833, 2021). A site's number counts its element's sites in the structure's order.", "At Au1 the isomer shift comes out as +0.71 mm/s.", "At Au1, a coarser mesh of k-points changes the quadrupole splitting by 0.04 mm/s.", "At Au2 the isomer shift comes out as +0.47 mm/s.", "By Löwdin's projections in the DFT code, Au1's d orbitals hold 9.70 electrons, and dxy + dx²−y² − (dxz + dyz)/2 − dz² is −0.04, with z along the axis of Vzz; Au2's d orbitals hold 9.74 electrons, and dxy + dx²−y² − (dxz + dyz)/2 − dz² is +0.03, with z along the axis of Vzz. These counts move charge from anions to cations, so they compare only between sites with like neighbours, and to about 0.03 electron. A positive imbalance makes Vzz more positive, but uneven p orbitals, which aren't counted, often outweigh it.", "The isomer shift is against a source in Pt, from the density at the nucleus by a straight line that is fitted to the measured shifts of 12 sites. It misses those by nearly a fifth of their range, so the shift isn't given as a value."]}, "run_times": {"this_property": ["r²SCAN single point with electric field gradients (18 atoms, 648 k-points): 51 s on 4 vCPUs (Intel Xeon).", "r²SCAN single point with electric field gradients on a coarser k-mesh as a check (18 atoms, 300 k-points): 39 s on 4 vCPUs (Intel Xeon).", "r²SCAN single point (18 atoms, 300 k-points): 2.4 min on 4 vCPUs (Intel Xeon).", "Together these used 16 vCPU-minutes."]}}